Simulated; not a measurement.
{"step": "Si–H → bare Si + H in a nearby bond, in a cell of charge +1", "site": "a dangling bond on Si, backed by two C and one N", "place": "0.6 Å into the 4H-SiC from interface 2, 4H-SiC(11-20) under nitrided SiO₂", "stack": "nitrided SiO₂ on 4H-SiC(11-20)", "series": ["H that leaves one passivated site, to end in a nearby bond (at H164, a dangling bond on Si, backed by two C and one N) in a stack of nitrided SiO₂ on 4H-SiC(11-20), by the charge", "the step X–H → bare X + H in a nearby bond, in a cell of charge +1 (X is the site's own atom), at the dangling bonds in a stack of nitrided SiO₂ on 4H-SiC(11-20)"], "model": "The clean cell has 251 atoms and is 10.7 × 10.1 Å in the plane. It repeats 15 Å of 4H-SiC and 12 Å of amorphous SiO₂, with no vacuum. In the plane the 4H-SiC has r²SCAN's lattice constant (a = 3.078 Å). The film is one small, fully bonded network of about 2.3 g/cm³, which stands in for the glass. Each face has seven Si–O and one C–Si bonds to the film, with six threefold N atoms in place of C. The cell is one of 48 networks that were annealed by switching bonds under a model of springs, with four H atoms on chosen sorts of site. The learned potential PET-MAD relaxed the lowest, and r²SCAN chose among eight for a low energy, a clean gap, a small field in the channel and a usual density. The cell was aged until 47 anneals and pushes with PET-MAD proposed nothing that r²SCAN put 0.01 eV lower. r²SCAN then relaxed its atoms and its period. A real interface has many local structures, and this is only one.", "method": "Plane-wave PAW DFT in our DFT code, with waves that fade out about a cutoff of 510 eV and end at 561, the one k-point (¼, ¼, ¼) and 0.01 eV of Gaussian smearing. A model of springs sketched routes for this step, with its possible partners and the sides from which they meet. A learned potential followed those, and proposed 2 routes. The meta-GGA r²SCAN took a single point at each one's top, and relaxed the ends of each, with all atoms free in a fixed lattice. It ran a climbing-image nudged elastic band of five inner images on 1 of them. The screened hybrid HSE06 then relaxed that route's ends and band again. The values in the double range-separated hybrid HISS are single points on HSE06's structures. A charge's periodic images are removed by this study's own solution of Komsa and Pasquarello's model for layered dielectrics. A band edge is the bulk's in the same functional, lined up by the potential in its layer. Every functional's start, top and end were solved with a search for lower electronic states. This is one step at one site of one model, and another mechanism can be lower. The energies have no vibrations, tunnelling or temperature.", "known_errors": "Against 10 measured activation energies of H₂'s reaction with dangling bonds and of the H's loss, with zero-point terms, HSE06 was 0.35 eV off on average (16% of their size). That missed our marks, but beat predicting no change between like cases. The others' mean misses were: HISS 0.36 eV (17%), r²SCAN 0.39 eV (18%). At the Si and Ge of a channel, its barriers counted from H₂ in the gas were on average 0.33 eV too low (21%), and its energies to free an H atom 0.48 eV too high (18%). Some of the measured barriers count from H₂ dissolved in the oxide, which could move that first error by 0.1 eV (6%) either way. Those are all in Si, SiGe, SiC or SiO₂, and no other material's, passivant's or step's energy was checked. In 162 cases drawn at random, a wider search from another seed found a top over 0.1 eV lower in r²SCAN for 11, by up to 1.05 eV (65% of its barrier). In 124 cases, VASP's r²SCAN barrier on the same structures differed by 0.01 eV on average (0.9%).", "notes": ["In HSE06 H252 ends on C8 alone, and not midway in a bond.", "In HSE06 and r²SCAN the program warned that an end may lie above its minimum, which would make the barrier from it too low.", "The two paths differ in whether Si7–H252 changes, so some of the functionals' spread may come from that.", "In HSE06, HISS and r²SCAN the start has a hole in the stack's own bands, or on atoms further from the site. Its energy then may depend on this thin cell, so no barrier or reaction energy uses it."], "conventions": "The reaction energy is the end's less the start's. Each is this route's own local minimum, with the reactants or the products side by side, and their lowest form can lie well under it. Atoms keep their numbers in the clean stack, but for added ones and the site's own H, which follow those, and z runs across the layers. Each near atom is given in one periodic image, so a bond may cross the cell's edge. An IAO charge is an atom's charge in our DFT code's intrinsic atomic orbitals. This thin cell's gap is wider than the bulk's, so it can hold a carrier on atoms that it would leave in a thick layer.", "bonds_in_HSE06": {"broken": ["Si1–H252", "Si7–C8"], "formed": ["C8–H252"]}, "reverse_barrier_eV": {"HSE06": 0.21, "HISS": 0.33, "r²SCAN": 0.18}, "eV over the neutral passivated site alone and a hole at the valence edge of 4H-SiC": {"top": {"HSE06": 2.06, "HISS": 1.93, "r²SCAN": 2.39}, "end": {"HSE06": 1.84, "HISS": 1.6, "r²SCAN": 2.21}}, "paths": {"HSE06": {"distance_along_it_angstrom": [0.0, 0.81, 1.62, 2.08, 2.77, 3.32, 3.85], "uncorrected_energy_eV": [0.0, 0.64, 1.65, 1.41, 1.45, 1.48, 1.43], "lengths_angstrom": {"Si1–H252": [1.47, 1.46, 1.58, 1.79, 2.2, 2.35, 2.42], "Si7–C8": [1.96, 1.97, 1.99, 1.97, 2.03, 2.39, 2.71], "Si7–H252": [3.61, 3.02, 2.51, 2.36, 2.11, 1.89, 1.85], "C8–H252": [2.81, 2.29, 1.42, 1.14, 1.12, 1.12, 1.13]}}, "r²SCAN": {"distance_along_it_angstrom": [0.0, 0.81, 1.63, 2.1, 2.76, 3.36, 3.92], "uncorrected_energy_eV": [0.0, 0.62, 1.95, 1.71, 1.76, 1.82, 1.76], "lengths_angstrom": {"Si1–H252": [1.47, 1.46, 1.58, 1.77, 2.15, 2.37, 2.43], "Si7–C8": [1.96, 1.97, 1.99, 1.96, 2.02, 2.38, 2.71], "Si7–H252": [3.62, 3.04, 2.51, 2.36, 2.13, 1.88, 1.82], "C8–H252": [2.81, 2.31, 1.43, 1.15, 1.12, 1.13, 1.13]}}}, "hydrogen's_vibrations_in_r²SCAN": {"moving_atoms_with_all_others_held": ["H252"], "harmonic_modes_per_cm": {"start": [778, 800, 2244], "top": ["1091i", 766, 1762], "end": [640, 928, 2583]}, "zero_point_energy_to_add_eV": {"barrier": {"H": -0.08, "D": -0.057}, "reverse_barrier": {"H": -0.101, "D": -0.071}, "reaction_energy": {"H": 0.02, "D": 0.014}}}, "rates": {"about": "Estimates as (kT/h) exp(−barrier/kT), with any zero-point term above, and with no entropy or tunnelling. They are for atoms that already lie as at that end, so the supply of a reactant isn't in them. A barrier under 0.15 eV has none, nor has a path with no top between its ends, or an end that is held or that lies over a dip. The isotope ratio is from the harmonic partition functions of the modes above. An error of 0.1 eV is a factor of 18 at 125 °C, and of 6 at 400 °C.", "reverse at 125 °C": {"log10_per_second": {"HISS": 10.0}, "rate_over_that_with_D_for_every_moving_H": 2.6}, "reverse at 400 °C": {"log10_per_second": {"HISS": 11.4}, "rate_over_that_with_D_for_every_moving_H": 1.9}}, "electrons_in_HSE06": {"gap of 4H-SiC, eV": 3.13, "start": {"iao_charges": {"H252": -0.1, "Si1": 1.02, "Si7": 1.37, "C8": -1.08}, "hirshfeld_spins": {"C68": 0.02, "C72": 0.02, "C82": 0.02, "C88": 0.02}}, "top": {"iao_charges": {"H252": 0.14, "Si1": 1.04, "Si7": 1.38, "C8": -0.98}, "hirshfeld_spins": {"Si1": 0.37, "C8": 0.21, "H252": 0.09}, "localised orbitals over the valence edge of 4H-SiC": [{"eV": -0.32, "spin": "up", "filling": 1.0, "largest_shares": {"Si1": 0.17, "C8": 0.15, "H252": 0.14, "C20": 0.05}}, {"eV": 1.59, "spin": "down", "filling": 0.0, "largest_shares": {"Si1": 0.24, "H252": 0.2, "C8": 0.19, "Si21": 0.07}}]}, "end": {"iao_charges": {"H252": 0.14, "Si1": 0.89, "Si7": 1.45, "C8": -0.95}, "hirshfeld_spins": {"Si1": 0.61}, "localised orbitals over the valence edge of 4H-SiC": [{"eV": 0.14, "spin": "up", "filling": 1.0, "largest_shares": {"Si1": 0.49, "C20": 0.1}}, {"eV": 2.7, "spin": "down", "filling": 0.0, "largest_shares": {"Si1": 0.48}}]}}, "ends_in_HSE06": {"start": [{"atom": "H252", "bonds_angstrom": {"Si1": 1.472}}, {"atom": "Si1", "bonds_angstrom": {"H252": 1.472, "N2": 1.775, "C20": 1.908, "C8": 1.927}, "bond_angles_degrees": [105.8, 107.0, 108.3, 109.3, 110.6, 115.6]}, {"atom": "Si7", "bonds_angstrom": {"O250": 1.665, "N6": 1.768, "C26": 1.916, "C8": 1.963}, "bond_angles_degrees": [103.9, 104.4, 107.1, 109.4, 114.0, 117.1]}, {"atom": "C8", "bonds_angstrom": {"Si176": 1.916, "Si1": 1.927, "Si21": 1.939, "Si7": 1.963}, "bond_angles_degrees": [101.0, 104.6, 109.0, 110.3, 113.1, 117.6]}], "end": [{"atom": "H252", "bonds_angstrom": {"C8": 1.127}}, {"atom": "Si1", "bonds_angstrom": {"N2": 1.75, "C20": 1.912, "C8": 1.923}, "bond_angles_degrees": [108.2, 109.1, 110.8]}, {"atom": "Si7", "bonds_angstrom": {"O250": 1.615, "N6": 1.692, "C26": 1.806}, "bond_angles_degrees": [111.9, 116.0, 119.7]}, {"atom": "C8", "bonds_angstrom": {"H252": 1.127, "Si176": 1.915, "Si1": 1.923, "Si21": 1.946}, "bond_angles_degrees": [93.3, 101.9, 106.0, 108.3, 121.1, 127.2]}]}, "near_atoms_in_HSE06_angstrom": {"start": {"H252": [-1.41, 0.41, -0.22], "C8": [1.1, -0.03, 0.95], "Si1": [-0.67, 0.72, 1.02], "O245": [-0.17, -1.14, -2.18], "Si176": [2.22, 0.79, -0.38], "Si7": [1.01, -1.99, 0.97], "O193": [1.77, 0.54, -1.9], "N2": [-0.75, 2.48, 1.24], "N6": [-0.61, -2.63, 1.24], "C20": [-1.58, -0.03, 2.51], "O229": [-0.62, 1.33, -2.76], "O250": [1.56, -2.79, -0.38], "Si21": [1.96, 0.59, 2.57], "O213": [2.28, 2.41, -0.14], "Si19": [-1.55, -1.92, 2.54], "O207": [-3.32, -1.87, -0.22], "O223": [3.76, 0.27, -0.16], "Si17": [0.2, 3.12, 2.58], "C22": [1.96, 2.48, 2.6], "C26": [2.0, -2.58, 2.51], "Si11": [-2.33, 3.23, 1.05], "O210": [-2.96, 2.93, -0.42], "Si191": [1.02, -4.1, -1.24], "Si5": [-0.68, -4.39, 1.15], "O206": [0.07, -4.91, -0.2], "Si25": [2.03, -4.48, 2.58]}, "top, those over 0.1 Å from the start": {"H252": [0.0, 0.0, 0.0], "C8": [1.13, -0.08, 0.86], "Si1": [-0.7, 0.8, 1.17]}, "end, those over 0.1 Å from the start": {"H252": [1.03, -0.72, 0.35], "C8": [1.12, 0.27, 0.88], "Si1": [-0.72, 0.82, 1.0], "O245": [-0.01, -1.18, -2.16], "Si176": [2.28, 1.01, -0.46], "Si7": [1.02, -2.43, 1.05], "O193": [1.79, 0.67, -1.95], "O250": [1.58, -3.0, -0.35], "O213": [2.36, 2.6, -0.21], "O223": [3.76, 0.37, -0.18], "Si191": [0.96, -4.26, -1.28], "Si5": [-0.74, -4.49, 1.14], "O206": [-0.02, -5.0, -0.23]}}, "run_times": ["r²SCAN relaxation in our DFT code (251 atoms): 35 s on 16 vCPUs (AMD EPYC).", "r²SCAN single point with a search for lower states in our DFT code, 4 runs (251 atoms): 76 to 371 s each on 16 vCPUs (AMD EPYC, Intel Xeon).", "sketches of the reaction's routes from a model of springs: 5 s on 2 vCPUs (Intel Xeon).", "searches for saddles and their ends with a learned potential, and not DFT (251 atoms): 18 s on one shared H100.", "r²SCAN single point in our DFT code, 2 runs (251 atoms): 46 to 59 s each on 16 vCPUs (AMD EPYC).", "r²SCAN relaxation of a reaction's end in our DFT code, 4 runs (251 atoms): 55 to 215 s each on 16 vCPUs (AMD EPYC, Intel Xeon).", "r²SCAN elastic band in our DFT code (251 atoms): 971 s on 16 vCPUs (AMD EPYC).", "HSE06 relaxation in our DFT code (251 atoms): 246 s on 16 vCPUs (AMD EPYC).", "HSE06 single point with a search for lower states in our DFT code (251 atoms): 25 s on one H200.", "HSE06 relaxation of a reaction's end in our DFT code, 2 runs (251 atoms): 276 to 381 s each on 16 vCPUs (AMD EPYC).", "HSE06 elastic band in our DFT code (251 atoms): 6,741 s on 32 vCPUs (AMD EPYC 9755).", "HSE06 single point with a search for lower states in our DFT code, 3 runs (251 atoms): 1,258 to 1,973 s each on 16 vCPUs (AMD EPYC 9755, Intel Xeon).", "HISS single point with a search for lower states in our DFT code, 3 runs (251 atoms): 1,001 to 1,467 s each on 16 vCPUs (Intel Xeon).", "HISS single point with a search for lower states in our DFT code (251 atoms): 45 s on one H200.", "r²SCAN displacements of hydrogen in our DFT code, 3 runs (251 atoms): 516 to 532 s each on 16 vCPUs (Intel Xeon)."]}